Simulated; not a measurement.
{"material": "amorphous Si₆₄Na₂₇P₉ oxide", "family": "silicate glasses and oxynitrides", "design": {"base": "Si", "second": "Na", "second_percent": 27, "third": "P", "third_percent": 9, "fourth": null, "fourth_percent": 0, "nitrogen": 0}, "nominal_atomic_percent": {"Na": 10.23, "O": 62.12, "P": 3.41, "Si": 24.24}, "method": "One cell of this glass, which learned potentials quenched from the melt and DFT then relaxed. One cell's values scatter about the glass's. Springs kept the hot anions from pairing. So fast a quench leaves more disorder than a real glass has, and the composition may really crystallise or unmix. VASP then calculated the cells in r²SCAN+rVV10 at one k-point, without spin. A cell counts as relaxed if no force is over 0.15 eV/Å. A learned potential proposes how the ions follow a strain or a field, and directions in which it slides are pinned. That can leave one cell's modulus a fifth too high. The moduli are Voigt's averages, an upper bound. Neighbours are counted within 1.32 times the cation's usual distance to its three nearest anions, and their means are over the cations. The mean bond length averages each kind of bond's median. The formation energy is from the elements' crystals and molecules, whose runs had their own cutoff and k-meshes, with no correction. The electrons' responses are plain r²SCAN's. The spectrum is of independent electrons on a finer mesh, with the empty bands raised by HSE06's shift. Tauc's line is fitted where α is 30,000 to 200,000 per cm, and no gap is given where it ends well below the cells' lowest transitions. The index is at 633 nm, from ε∞ in a finite field, with that spectrum's dispersion.", "check_against_measurements": {"summary": "Against measurements on dense films and bulk glasses of oxides and oxynitrides, this method's mean error, and its root-mean-square error in a change, were: density 1% low and 5% (45 cases); Young's modulus 18% low and 21% (29 cases); index 1% high and 3% (34 cases); dielectric constant κ 3% low and 37% (76 cases); Tauc gap 13% low and 23% (31 cases, and 1 with no value). Over amorphous materials of all sorts, they were 1% high and 2% for 50 bond lengths, and 1% high and 13% for 53 coordination numbers. No formation energy or thermal conductivity was compared.", "properties": {"density": {"bar": "met", "least_change_taken_as_resolved": "12%"}, "Young's modulus": {"bar": "missed, with an error in a change of 21% (23% among films), against a bar of 11% and 64% for predicting no change", "least_change_taken_as_resolved": "26%"}, "refractive index": {"bar": "missed, with an error in a change of 4.1% among films, against a bar of 3.5% and 19% for predicting no change", "least_change_taken_as_resolved": "7%"}, "dielectric constant κ": {"bar": "missed, with an error in a change of 37% (45% among films), against a bar of 15% and 90% for predicting no change", "least_change_taken_as_resolved": "57%"}, "Tauc gap": {"bar": "missed, with an error in a change of 23%, against a bar of 9% and 39% for predicting no change", "least_change_taken_as_resolved": "26%"}, "mean bond length": {"bar": "missed, with an error in a change of 2.7% among films, against a bar of 2% and 22% for predicting no change", "least_change_taken_as_resolved": "4%"}, "mean coordination number": {"bar": "missed, with an error in a change of 13% (15% among films), against a bar of 10% and 69% for predicting no change", "least_change_taken_as_resolved": "17%"}}}, "atoms_in_the_cell": {"Na": 10, "O": 63, "P": 4, "Si": 24}, "density_g_per_cm3": 2.36, "youngs_modulus_gpa": 41.957, "mean_coordination": 4.316, "mean_bond_length_angstrom": 1.87, "formation_energy_ev_per_atom": -2.788, "static_dielectric_constant": 5.023, "refractive_index": 1.484, "tauc_gap_ev": 6.566, "bulk_modulus_gpa": 25.417, "shear_modulus_gpa": 17.127, "electronic_dielectric_constant": 2.177, "hse06_gap_between_levels_at_gamma_ev": 5.938, "failures": [], "structure_from_the_learned_potential": {"cubic_cell_side_angstrom": 11.382, "positions_angstrom": {"Na": [[0.404, 5.442, 3.477], [7.878, 9.615, 6.142], [3.464, 3.931, 4.672], [10.998, 4.501, 7.085], [5.949, 6.185, 5.862], [5.954, 1.101, 5.033], [10.88, 7.228, 10.862], [5.215, 5.001, 2.276], [7.796, 3.534, 4.414], [10.492, 0.802, 8.199]], "O": [[9.99, 3.393, 0.991], [1.566, 10.741, 3.458], [11.124, 9.086, 4.309], [10.351, 6.294, 1.769], [3.157, 10.674, 5.56], [11.063, 10.181, 1.843], [3.907, 7.622, 11.311], [5.031, 2.985, 8.307], [0.55, 8.521, 6.77], [6.702, 1.537, 10.66], [0.208, 1.343, 1.233], [3.764, 9.727, 8.687], [9.089, 5.003, 5.432], [10.554, 11.084, 10.868], [3.364, 5.195, 0.889], [1.908, 4.187, 10.117], [5.827, 5.817, 10.708], [8.883, 9.074, 10.849], [4.09, 0.089, 10.548], [7.06, 4.687, 8.641], [4.829, 7.35, 8.828], [1.997, 1.627, 10.144], [0.053, 2.777, 8.676], [4.861, 2.964, 2.906], [8.394, 7.379, 6.168], [7.886, 4.156, 11.048], [3.699, 0.851, 8.045], [6.474, 3.859, 6.205], [8.107, 11.278, 0.689], [10.72, 6.761, 5.173], [5.709, 0.718, 1.643], [6.346, 8.373, 10.782], [6.0, 11.25, 8.739], [1.706, 1.516, 4.777], [2.32, 7.529, 8.199], [1.067, 4.04, 5.256], [1.124, 3.867, 1.281], [10.636, 1.997, 5.635], [4.223, 8.36, 6.506], [2.706, 7.436, 2.296], [1.469, 6.368, 0.156], [8.479, 0.014, 9.451], [7.422, 2.088, 8.139], [9.535, 11.236, 6.322], [10.394, 0.182, 3.948], [11.226, 2.894, 3.29], [1.76, 10.934, 0.283], [8.602, 6.88, 3.781], [2.576, 3.02, 7.927], [4.076, 8.761, 4.027], [4.12, 2.275, 6.048], [0.349, 8.702, 9.284], [4.141, 6.074, 4.12], [0.073, 6.428, 8.162], [1.814, 7.392, 4.683], [8.334, 1.401, 4.694], [8.232, 6.615, 10.192], [8.077, 4.89, 2.195], [7.674, 2.382, 1.586], [3.297, 1.639, 1.1], [3.876, 0.609, 3.463], [7.915, 7.39, 1.321], [5.828, 10.267, 5.515]], "P": [[9.624, 0.833, 5.191], [3.87, 2.301, 7.501], [9.139, 6.481, 5.236], [0.724, 7.767, 8.192]], "Si": [[1.911, 4.757, 0.207], [4.446, 1.587, 2.284], [5.191, 7.291, 10.397], [2.594, 0.229, 4.362], [2.894, 6.8, 0.863], [1.505, 2.877, 9.214], [3.738, 8.262, 8.027], [11.321, 2.842, 1.697], [0.004, 10.389, 3.424], [4.412, 11.142, 9.013], [7.019, 1.11, 0.821], [8.87, 6.392, 2.235], [8.431, 3.72, 1.112], [8.992, 10.691, 10.837], [3.265, 7.368, 3.857], [2.785, 0.749, 11.239], [0.424, 7.975, 5.254], [0.533, 2.653, 4.779], [4.421, 9.598, 5.39], [6.551, 3.441, 7.7], [7.136, 0.922, 9.222], [7.844, 7.883, 11.168], [7.264, 5.289, 10.104], [0.229, 11.203, 0.706]]}}, "structure_relaxed_by_dft": {"cubic_cell_side_angstrom": 11.272, "positions_angstrom": {"Na": [[0.368, 5.396, 3.455], [7.799, 9.45, 6.196], [3.436, 3.893, 4.632], [10.844, 4.509, 7.074], [5.856, 6.18, 5.833], [5.919, 1.08, 5.022], [10.724, 7.051, 10.645], [5.208, 4.976, 2.253], [7.559, 3.471, 4.247], [10.484, 0.717, 8.146]], "O": [[9.94, 3.343, 0.943], [1.505, 10.592, 3.483], [10.91, 8.967, 4.292], [10.294, 6.256, 1.726], [3.109, 10.568, 5.557], [10.928, 10.049, 1.82], [3.881, 7.612, 11.187], [4.941, 2.962, 8.206], [0.502, 8.446, 6.745], [6.65, 1.535, 10.534], [0.287, 1.308, 1.319], [3.773, 9.573, 8.609], [8.949, 4.874, 5.252], [10.534, 11.047, 10.741], [3.375, 5.194, 0.883], [1.953, 4.113, 10.018], [5.82, 5.777, 10.664], [8.869, 9.012, 10.657], [4.113, 0.07, 10.454], [6.953, 4.69, 8.509], [4.784, 7.178, 8.717], [1.962, 1.554, 10.046], [11.27, 2.767, 8.64], [4.888, 2.929, 2.926], [8.197, 7.186, 6.125], [7.874, 4.093, 10.867], [3.671, 0.801, 7.968], [6.32, 3.87, 6.08], [8.083, 11.172, 0.664], [10.565, 6.65, 5.215], [5.681, 0.675, 1.641], [6.31, 8.34, 10.597], [5.996, 11.116, 8.616], [1.667, 1.524, 4.729], [2.27, 7.416, 8.12], [1.038, 4.039, 5.288], [1.169, 3.833, 1.304], [10.51, 1.962, 5.634], [4.169, 8.218, 6.41], [2.612, 7.419, 2.258], [1.453, 6.312, 0.104], [8.469, 0.069, 9.313], [7.339, 2.105, 7.998], [9.411, 11.094, 6.289], [10.237, 0.19, 3.916], [11.082, 2.929, 3.3], [1.819, 10.782, 0.347], [8.534, 6.862, 3.727], [2.499, 2.926, 7.816], [4.014, 8.718, 3.96], [4.059, 2.195, 5.957], [0.409, 8.726, 9.243], [4.077, 6.03, 4.051], [11.254, 6.435, 8.237], [1.755, 7.331, 4.649], [8.205, 1.404, 4.692], [8.202, 6.57, 10.045], [8.007, 4.881, 2.119], [7.617, 2.373, 1.572], [3.309, 1.67, 1.08], [3.816, 0.577, 3.425], [7.866, 7.384, 1.274], [5.788, 10.156, 5.514]], "P": [[9.487, 0.822, 5.176], [3.807, 2.239, 7.404], [8.989, 6.358, 5.167], [0.701, 7.74, 8.177]], "Si": [[1.936, 4.712, 0.205], [4.437, 1.566, 2.282], [5.16, 7.228, 10.287], [2.545, 0.222, 4.346], [2.85, 6.79, 0.831], [1.472, 2.819, 9.135], [3.703, 8.117, 7.937], [11.244, 2.817, 1.714], [11.211, 10.265, 3.407], [4.415, 10.993, 8.92], [6.974, 1.094, 0.804], [8.806, 6.374, 2.182], [8.385, 3.692, 1.063], [8.98, 10.626, 10.694], [3.195, 7.325, 3.804], [2.806, 0.725, 11.143], [0.36, 7.882, 5.237], [0.496, 2.659, 4.785], [4.376, 9.503, 5.348], [6.445, 3.443, 7.573], [7.101, 0.939, 9.091], [7.805, 7.852, 11.003], [7.224, 5.249, 9.977], [0.282, 11.078, 0.727]]}}, "run_times": ["melt and quench on the learned potential PET-MAD-S 1.6 (with VASP's single points, to correct its pressure), 6 runs (96 to 102 atoms): 7,383 to 9,836 s each on 4 vCPUs (AMD EPYC).", "r²SCAN+rVV10 relaxation in VASP, 6 runs (96 to 102 atoms): 578 to 1,859 s each on 16 vCPUs (AMD EPYC, Intel Xeon).", "r²SCAN response to a field in VASP, 4 runs (101 to 102 atoms): 888 to 1,616 s each on 16 vCPUs (AMD EPYC, Intel Xeon).", "r²SCAN+rVV10 force constants in VASP, 4 runs (101 to 102 atoms): 886 to 1,387 s each on 16 vCPUs (AMD EPYC, Intel Xeon).", "r²SCAN+rVV10 elastic constants in VASP, 6 runs (96 to 102 atoms): 1,372 to 2,211 s each on 16 vCPUs (AMD EPYC, Intel Xeon).", "HSE06 levels in VASP, 4 runs (101 to 102 atoms): 138 to 201 s each on 16 vCPUs (AMD EPYC, Intel Xeon).", "r²SCAN optical spectrum in VASP, 4 runs (101 to 102 atoms): 344 to 615 s each on 16 vCPUs (Intel Xeon).", "r²SCAN response to a field in VASP (again, by damped steps, as the Born charges had missed their sum rule), 2 runs (101 to 102 atoms): 1,232 to 1,292 s each on 16 vCPUs (Intel Xeon)."]}